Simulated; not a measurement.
{"series": "Wurtzites with 6 B on cation sites, in a cell of 48 formula units, stress-free", "what_changes": "the host", "about": "These values are gathered from the members' own records, and the series may have further members that aren't given here. A pair of members is compared in the methods that have both. The methods disagree on it if two put it in opposite orders, each by more than any stated margin, and it's otherwise too close to tell if one is within that margin. Signs are counted likewise. A percentage is null where the mean size is within the margin. Agreement between methods doesn't show that they're right.", "quantities": [{"quantity": "the rock salt phase's energy over the wurtzite phase's, in meV per formula unit", "methods_and_checks": ["DFT, from structures that the learned potential PET-MAD proposed. Each semilocal functional has its own relaxations, and any other method is a single point on those of r²SCAN+rVV10. Rock salt's cations are always quasi-random. The nearest checks against measurements follow, for r²SCAN+rVV10. The dopant's share past which rock salt is lower than wurtzite, against where it first appears in films: 33% off on 4 values (mark 25%). This missed our marks. It's 49% against 35 to 40% in AlScN, 37% against 58% in ZnMgO, and 19% against 30% in AlCrN."], "members": [{"member": "AlN", "r²SCAN+rVV10": 403.7, "r²SCAN": 432.6, "PBEsol": 332.0, "LDA": 328.8, "HSE06": 399.0}, {"member": "GaN", "note": "No value, as the rock salt phase distorted past our own limit of 0.40 Å rms."}, {"member": "Al0.75Sc0.25N", "r²SCAN+rVV10": 159.3, "r²SCAN": 191.3, "PBEsol": 96.1, "LDA": 82.0, "HSE06": 161.5}, {"member": "Al0.67Sc0.33N", "r²SCAN+rVV10": 133.4, "r²SCAN": 168.4, "PBEsol": 73.7, "LDA": 55.5, "HSE06": 143.4}, {"member": "Ga0.75Sc0.25N", "r²SCAN+rVV10": 417.6, "r²SCAN": 451.8, "PBEsol": 402.9, "LDA": 407.3, "HSE06": 460.1}], "agreement": {"margin": 2.0, "all methods": {"on_each_member's_sign": {"agree": 4, "disagree": 0}, "on_each_pair's_order": {"agree": 6, "disagree": 0}}, "r²SCAN against r²SCAN+rVV10": {"on_each_member's_sign": {"agree": 4, "disagree": 0}, "on_each_pair's_order": {"agree": 6, "disagree": 0}, "mean_difference": 32.5, "mean_absolute_difference_as_percent_of_the_mean_size": 11.7, "mean_absolute_difference_in_changes_between_members_as_percent_of_their_mean_size": 1.9}, "PBEsol against r²SCAN+rVV10": {"on_each_member's_sign": {"agree": 4, "disagree": 0}, "on_each_pair's_order": {"agree": 6, "disagree": 0}, "mean_difference": -52.3, "mean_absolute_difference_as_percent_of_the_mean_size": 18.8, "mean_absolute_difference_in_changes_between_members_as_percent_of_their_mean_size": 15.9}, "LDA against r²SCAN+rVV10": {"on_each_member's_sign": {"agree": 4, "disagree": 0}, "on_each_pair's_order": {"agree": 6, "disagree": 0}, "mean_difference": -60.1, "mean_absolute_difference_as_percent_of_the_mean_size": 21.6, "mean_absolute_difference_in_changes_between_members_as_percent_of_their_mean_size": 18.7}, "HSE06 against r²SCAN+rVV10": {"on_each_member's_sign": {"agree": 4, "disagree": 0}, "on_each_pair's_order": {"agree": 6, "disagree": 0}, "mean_difference": 12.5, "mean_absolute_difference_as_percent_of_the_mean_size": 5.3, "mean_absolute_difference_in_changes_between_members_as_percent_of_their_mean_size": 13.6}}}, {"quantity": "the wurtzite phase's gap, in eV", "methods_and_checks": ["DFT, from structures that the learned potential PET-MAD proposed. Each semilocal functional has its own relaxations, and any other method is a single point on those of r²SCAN+rVV10. The gap counts a defect's level. The nearest checks against measurements follow. The HSE06 gap, against AlScN, AlBN, AlYN and ZnMgO films: 12% off on 13 values (mark 10%); the changes are 39% off; 7 of 8 go the right way. This missed our marks."], "members": [{"member": "AlN", "r²SCAN+rVV10": 4.98, "r²SCAN": 4.99, "PBEsol": 4.22, "LDA": 4.51, "HSE06": 5.75}, {"member": "GaN", "r²SCAN+rVV10": 2.69, "r²SCAN": 2.68, "PBEsol": 2.21, "LDA": 2.45, "HSE06": 3.6}, {"member": "Al0.75Sc0.25N", "r²SCAN+rVV10": 2.43, "r²SCAN": 2.45, "PBEsol": 2.03, "LDA": 1.99, "HSE06": 3.26}, {"member": "Al0.67Sc0.33N", "r²SCAN+rVV10": 2.58, "r²SCAN": 2.59, "PBEsol": 2.19, "LDA": 2.14, "HSE06": 3.43}, {"member": "Ga0.75Sc0.25N", "r²SCAN+rVV10": 2.28, "r²SCAN": 2.27, "PBEsol": 1.85, "LDA": 2.02, "HSE06": 3.11}], "agreement": {"margin": 0.03, "all methods": {"on_each_member's_sign": {"agree": 5, "disagree": 0}, "on_each_pair's_order": {"agree": 8, "disagree": 0, "too_close_to_tell": 2}}, "r²SCAN against r²SCAN+rVV10": {"on_each_member's_sign": {"agree": 5, "disagree": 0}, "on_each_pair's_order": {"agree": 10, "disagree": 0}, "mean_difference": 0.004, "mean_absolute_difference_as_percent_of_the_mean_size": 0.4, "mean_absolute_difference_in_changes_between_members_as_percent_of_their_mean_size": 1.4}, "PBEsol against r²SCAN+rVV10": {"on_each_member's_sign": {"agree": 5, "disagree": 0}, "on_each_pair's_order": {"agree": 9, "disagree": 0, "too_close_to_tell": 1}, "mean_difference": -0.492, "mean_absolute_difference_as_percent_of_the_mean_size": 16.4, "mean_absolute_difference_in_changes_between_members_as_percent_of_their_mean_size": 14.5}, "LDA against r²SCAN+rVV10": {"on_each_member's_sign": {"agree": 5, "disagree": 0}, "on_each_pair's_order": {"agree": 9, "disagree": 0, "too_close_to_tell": 1}, "mean_difference": -0.37, "mean_absolute_difference_as_percent_of_the_mean_size": 12.4, "mean_absolute_difference_in_changes_between_members_as_percent_of_their_mean_size": 11.3}, "HSE06 against r²SCAN+rVV10": {"on_each_member's_sign": {"agree": 5, "disagree": 0}, "on_each_pair's_order": {"agree": 10, "disagree": 0}, "mean_difference": 0.838, "mean_absolute_difference_as_percent_of_the_mean_size": 28.0, "mean_absolute_difference_in_changes_between_members_as_percent_of_their_mean_size": 5.3}}}, {"quantity": "the barrier to uniform reversal by the layered hexagonal structure, in meV per formula unit", "methods_and_checks": ["DFT, from structures that the learned potential PET-MAD proposed. Each semilocal functional has its own relaxations, and any other method is a single point on those of r²SCAN+rVV10. A barrier is its top over the starting state, so it leaves out the larger climb from any lower structure on the way. Barriers have no measured values. The nearest checks against measurements follow, for r²SCAN+rVV10. The steepest slope of a uniform reversal's energy against its polarisation, in stress-free cells, against alloy films' coercive fields: 4.0 times as large on 9 values (mark 50%). This missed our marks. In clamped AlScN it's 6 times. Films switch by nuclei and moving walls. That slope's relative changes, against those of coercive fields: the changes are 39% off; 12 of 14 go the right way. This met our marks."], "members": [{"member": "AlN", "r²SCAN+rVV10": 291.5, "r²SCAN": 295.7, "PBEsol": 268.4, "LDA": 273.8, "HSE06": 291.9}, {"member": "GaN", "r²SCAN+rVV10": 414.8, "r²SCAN": 405.4, "PBEsol": 405.5, "LDA": 428.9, "HSE06": 406.0}, {"member": "Al0.75Sc0.25N", "r²SCAN+rVV10": 179.9, "r²SCAN": 187.3, "PBEsol": 151.4, "LDA": 148.5, "HSE06": 182.8}, {"member": "Al0.67Sc0.33N", "r²SCAN+rVV10": 166.8, "r²SCAN": 173.6, "PBEsol": 159.1, "LDA": 148.4, "HSE06": 169.7}, {"member": "Ga0.75Sc0.25N", "r²SCAN+rVV10": 254.0, "r²SCAN": 257.2, "PBEsol": 232.1, "LDA": 229.6, "HSE06": 260.1}], "agreement": {"margin": 2.0, "all methods": {"on_each_member's_sign": {"agree": 5, "disagree": 0}, "on_each_pair's_order": {"agree": 9, "disagree": 1}}, "r²SCAN against r²SCAN+rVV10": {"on_each_member's_sign": {"agree": 5, "disagree": 0}, "on_each_pair's_order": {"agree": 10, "disagree": 0}, "mean_difference": 2.44, "mean_absolute_difference_as_percent_of_the_mean_size": 2.4, "mean_absolute_difference_in_changes_between_members_as_percent_of_their_mean_size": 6.1}, "PBEsol against r²SCAN+rVV10": {"on_each_member's_sign": {"agree": 5, "disagree": 0}, "on_each_pair's_order": {"agree": 9, "disagree": 1}, "mean_difference": -18.1, "mean_absolute_difference_as_percent_of_the_mean_size": 6.9, "mean_absolute_difference_in_changes_between_members_as_percent_of_their_mean_size": 9.1}, "LDA against r²SCAN+rVV10": {"on_each_member's_sign": {"agree": 5, "disagree": 0}, "on_each_pair's_order": {"agree": 9, "disagree": 0, "too_close_to_tell": 1}, "mean_difference": -15.6, "mean_absolute_difference_as_percent_of_the_mean_size": 8.1, "mean_absolute_difference_in_changes_between_members_as_percent_of_their_mean_size": 16.1}, "HSE06 against r²SCAN+rVV10": {"on_each_member's_sign": {"agree": 5, "disagree": 0}, "on_each_pair's_order": {"agree": 10, "disagree": 0}, "mean_difference": 0.7, "mean_absolute_difference_as_percent_of_the_mean_size": 1.6, "mean_absolute_difference_in_changes_between_members_as_percent_of_their_mean_size": 5.3}}}, {"quantity": "the barrier on the lowest free path found, in meV per formula unit", "methods_and_checks": ["DFT, from structures that the learned potential PET-MAD proposed. Each semilocal functional has its own relaxations, and any other method is a single point on those of r²SCAN+rVV10. A barrier is its top over the starting state, so it leaves out the larger climb from any lower structure on the way. On a free path the rows of atoms needn't reverse in step, so its barrier depends on the cell's size. The main method is r²SCAN+rVV10. The other methods have only the saddle that is highest in the main one. Barriers have no measured values. The nearest checks against measurements follow, for r²SCAN+rVV10. The steepest slope of a uniform reversal's energy against its polarisation, in stress-free cells, against alloy films' coercive fields: 4.0 times as large on 9 values (mark 50%). This missed our marks. In clamped AlScN it's 6 times. Films switch by nuclei and moving walls. That slope's relative changes, against those of coercive fields: the changes are 39% off; 12 of 14 go the right way. This met our marks."], "members": [{"member": "AlN", "r²SCAN+rVV10": 81.6, "r²SCAN": 78.1, "PBEsol": 79.2, "LDA": 82.7, "HSE06": 78.2}, {"member": "GaN", "r²SCAN+rVV10": 111.8, "r²SCAN": 105.9, "PBEsol": 104.9, "LDA": 112.8, "HSE06": 102.0}, {"member": "Al0.75Sc0.25N", "note": "Its own record lists a doubt. In LDA no saddle was found near the free path's top, so it has no value there.", "r²SCAN+rVV10": 44.5, "r²SCAN": 44.6, "PBEsol": 38.4, "HSE06": 42.9}, {"member": "Al0.67Sc0.33N", "note": "Its own record lists a doubt. In LDA no saddle was found near the free path's top, so it has no value there.", "r²SCAN+rVV10": 63.8, "r²SCAN": 63.0, "PBEsol": 56.3, "HSE06": 61.6}, {"member": "Ga0.75Sc0.25N", "r²SCAN+rVV10": 64.3, "r²SCAN": 62.1, "PBEsol": 57.9, "LDA": 60.3, "HSE06": 58.2}], "agreement": {"margin": 2.0, "all methods": {"on_each_member's_sign": {"agree": 5, "disagree": 0}, "on_each_pair's_order": {"agree": 9, "disagree": 0, "too_close_to_tell": 1}}, "r²SCAN against r²SCAN+rVV10": {"on_each_member's_sign": {"agree": 5, "disagree": 0}, "on_each_pair's_order": {"agree": 9, "disagree": 0, "too_close_to_tell": 1}, "mean_difference": -2.46, "mean_absolute_difference_as_percent_of_the_mean_size": 3.4, "mean_absolute_difference_in_changes_between_members_as_percent_of_their_mean_size": 9.6}, "PBEsol against r²SCAN+rVV10": {"on_each_member's_sign": {"agree": 5, "disagree": 0}, "on_each_pair's_order": {"agree": 9, "disagree": 0, "too_close_to_tell": 1}, "mean_difference": -5.86, "mean_absolute_difference_as_percent_of_the_mean_size": 8.0, "mean_absolute_difference_in_changes_between_members_as_percent_of_their_mean_size": 7.2}, "HSE06 against r²SCAN+rVV10": {"on_each_member's_sign": {"agree": 5, "disagree": 0}, "on_each_pair's_order": {"agree": 9, "disagree": 0, "too_close_to_tell": 1}, "mean_difference": -4.62, "mean_absolute_difference_as_percent_of_the_mean_size": 6.3, "mean_absolute_difference_in_changes_between_members_as_percent_of_their_mean_size": 13.3}, "LDA against r²SCAN+rVV10": {"on_each_member's_sign": {"agree": 3, "disagree": 0}, "on_each_pair's_order": {"agree": 3, "disagree": 0}, "mean_difference": -0.633, "mean_absolute_difference_as_percent_of_the_mean_size": 2.4, "mean_absolute_difference_in_changes_between_members_as_percent_of_their_mean_size": 10.7}}}, {"quantity": "the polarisation that reverses by the layered hexagonal structure, in μC/cm²", "methods_and_checks": ["DFT, from structures that the learned potential PET-MAD proposed. Each semilocal functional has its own relaxations, and any other method is a single point on those of r²SCAN+rVV10. The nearest checks against measurements follow, for r²SCAN+rVV10. The polarisation, against the remanent one of AlScN, AlBN, AlYN, AlGdN, GaScN and ZnMgO films: 7% off on 15 values (mark 10%); the changes are 37% off; 6 of 6 go the right way. This met our marks."], "members": [{"member": "AlN", "r²SCAN+rVV10": 141.5, "r²SCAN": 141.2, "PBEsol": 140.4, "LDA": 142.7}, {"member": "GaN", "r²SCAN+rVV10": 141.0, "r²SCAN": 140.3, "PBEsol": 140.7, "LDA": 143.6}, {"member": "Al0.75Sc0.25N", "r²SCAN+rVV10": 114.6, "r²SCAN": 115.3, "PBEsol": 112.7, "LDA": 113.3}, {"member": "Al0.67Sc0.33N", "r²SCAN+rVV10": 100.0, "r²SCAN": 101.0, "PBEsol": 99.7, "LDA": 98.8}, {"member": "Ga0.75Sc0.25N", "r²SCAN+rVV10": 122.3, "r²SCAN": 122.4, "PBEsol": 122.5, "LDA": 124.4}], "agreement": {"margin": 0.3, "all methods": {"on_each_member's_sign": {"agree": 5, "disagree": 0}, "on_each_pair's_order": {"agree": 9, "disagree": 1}}, "r²SCAN against r²SCAN+rVV10": {"on_each_member's_sign": {"agree": 5, "disagree": 0}, "on_each_pair's_order": {"agree": 10, "disagree": 0}, "mean_difference": 0.16, "mean_absolute_difference_as_percent_of_the_mean_size": 0.5, "mean_absolute_difference_in_changes_between_members_as_percent_of_their_mean_size": 4.0}, "PBEsol against r²SCAN+rVV10": {"on_each_member's_sign": {"agree": 5, "disagree": 0}, "on_each_pair's_order": {"agree": 9, "disagree": 0, "too_close_to_tell": 1}, "mean_difference": -0.68, "mean_absolute_difference_as_percent_of_the_mean_size": 0.6, "mean_absolute_difference_in_changes_between_members_as_percent_of_their_mean_size": 4.6}, "LDA against r²SCAN+rVV10": {"on_each_member's_sign": {"agree": 5, "disagree": 0}, "on_each_pair's_order": {"agree": 9, "disagree": 1}, "mean_difference": 0.68, "mean_absolute_difference_as_percent_of_the_mean_size": 1.4, "mean_absolute_difference_in_changes_between_members_as_percent_of_their_mean_size": 10.1}}}]}